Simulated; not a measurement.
{"material": "amorphous Sb₁₄Se₆₄Te₁₃S₉", "nominal_atomic_percent": {"S": 9.0, "Sb": 14.0, "Se": 64.0, "Te": 13.0}, "how_its_cells_were_made": "A learned potential (a NEP) cooled 6 melts of about 100 atoms (starting temperature 1200 K) at 0.7 K/ps, under 0.3 GPa, and another, PET-MAD, annealed them. VASP, in r²SCAN+rVV10 without spin, then relaxed each glass's atoms and volume at 0 K. The melts were cooled under a load, which was chosen to bring six trial glasses near their measured densities. So fast a quench leaves more disorder than a real glass has, and the composition may really crystallise or unmix.", "cell": "Number 3 of 6. One cell's values scatter about the glass's.", "atoms_in_the_cell": {"S": 9, "Sb": 14, "Se": 64, "Te": 13}, "structure": {"method": "A learned potential's quench, last relaxed in r²SCAN+rVV10 by our DFT code.", "cubic_cell_side_angstrom": 14.59, "positions_angstrom": {"S": [[10.65, 8.46, 10.32], [1.21, 10.22, 4.55], [12.83, 12.17, 5.06], [13.2, 8.45, 13.36], [8.12, 2.98, 8.89], [2.8, 5.32, 14.43], [11.82, 14.33, 0.69], [0.62, 9.36, 9.75], [7.39, 11.44, 8.06]], "Sb": [[11.83, 2.3, 0.64], [13.93, 8.18, 3.58], [9.69, 11.41, 7.16], [7.28, 4.87, 7.52], [14.26, 3.52, 3.24], [5.24, 5.47, 0.31], [7.74, 0.24, 10.39], [13.62, 6.26, 14.57], [9.47, 3.89, 10.74], [5.32, 14.52, 3.65], [14.37, 7.64, 8.12], [14.52, 11.17, 6.55], [14.45, 9.94, 0.18], [6.46, 10.56, 5.94]], "Se": [[5.13, 7.94, 11.42], [12.98, 0.58, 7.24], [6.28, 8.29, 7.36], [6.8, 12.68, 2.49], [2.69, 3.26, 5.06], [3.54, 12.58, 3.84], [2.83, 7.17, 11.33], [6.06, 13.78, 6.03], [3.1, 5.03, 12.26], [2.38, 12.29, 1.86], [9.89, 0.5, 7.29], [10.1, 7.19, 6.92], [7.45, 12.97, 12.25], [9.5, 5.9, 14.59], [1.4, 0.08, 13.51], [1.62, 1.74, 3.6], [10.67, 13.96, 2.57], [0.46, 1.8, 12.22], [12.9, 4.48, 6.63], [9.17, 10.77, 14.57], [12.09, 2.29, 3.47], [1.05, 8.08, 1.6], [1.31, 4.23, 8.75], [12.68, 6.33, 9.74], [5.21, 0.12, 0.14], [5.41, 6.94, 5.47], [7.55, 1.86, 1.4], [9.01, 9.95, 5.16], [9.32, 10.33, 10.6], [12.5, 10.57, 1.89], [9.03, 1.71, 12.12], [10.0, 13.92, 9.32], [4.39, 9.46, 8.88], [9.25, 13.5, 5.63], [8.3, 6.94, 12.89], [5.36, 2.05, 11.58], [4.83, 7.78, 1.48], [12.3, 6.42, 2.22], [0.24, 13.49, 1.95], [9.31, 7.13, 9.22], [5.06, 3.83, 2.28], [0.75, 0.0, 7.19], [7.35, 5.08, 11.76], [3.74, 10.95, 7.16], [0.34, 12.74, 12.5], [8.21, 2.12, 4.98], [12.79, 9.22, 6.82], [3.36, 1.4, 10.38], [13.23, 12.41, 9.28], [11.43, 5.16, 13.41], [2.05, 11.16, 12.73], [5.17, 13.36, 12.86], [8.95, 2.94, 2.9], [0.89, 6.56, 5.01], [10.66, 5.04, 6.16], [14.3, 3.1, 0.68], [6.28, 3.3, 5.66], [7.05, 8.2, 2.2], [13.51, 10.44, 10.59], [2.91, 5.67, 7.81], [3.84, 14.48, 6.81], [4.63, 2.31, 13.72], [5.0, 9.98, 12.51], [14.09, 13.79, 4.13]], "Te": [[0.88, 13.71, 9.62], [5.01, 5.19, 9.24], [12.73, 2.75, 8.54], [10.49, 11.5, 12.49], [7.37, 6.4, 3.96], [8.57, 13.94, 1.13], [2.32, 8.69, 6.07], [3.2, 5.25, 3.53], [12.52, 1.45, 12.33], [0.19, 5.39, 10.82], [4.35, 2.03, 8.12], [10.67, 8.98, 1.18], [3.7, 11.39, 10.67]]}}, "density": {"method": "The volume that VASP's r²SCAN+rVV10 gave after the learned potential's quench.", "known_error": "It was about 4% under the measured density in 32 chalcogenide glasses and films.", "g_per_cm3": 4.65}, "thermal_conductivity": {"method": "Calculated by the harmonic theory of Allen and Feldman, in r²SCAN+rVV10 without spin, by our plane-wave PAW DFT code. That relaxed the cell's atoms again at its volume, to 0.003 eV/Å, and found its force constants by perturbation theory, at 300 eV and Γ. They were interpolated to 4×4×4 wavevectors, with the long-ranged forces of the Born charges. A mode's diffusivity sums its couplings to the others by the heat flux, and we gave that sum's delta function a Gaussian's standard deviation of 0.33 meV, which is four spacings of the lower half of the modes. The modes have Bose–Einstein statistics, and the structure is frozen at every temperature. Anharmonicity, the long free paths of sound waves, any electrons' heat and a film's interfaces are left out.", "known_error": "It usually reads low, and it failed its check on changes. For about 35 chalcogenide glasses and films at room temperature, it gave a median of about 0.75 of the measured value, and 0.6 to 1.15 for eight in ten. Most bulk selenides read about 0.7, as did Ge₂Sb₂Te₅, the best-measured film, while one laboratory's films and two Te-rich glasses mostly read high. It followed the changes among bulk Ge–Ga–Se glasses, but among like tellurides it did worse than assuming none. Other temperatures are unchecked, and many such glasses soften or crystallise below 600 K.", "cautions": ["Some of these results are doubtful; see the notes after them."], "at_300_k_w_per_m_k": 0.138, "along_x_y_and_z_at_300_k_w_per_m_k": [0.138, 0.14, 0.135], "by_temperature_w_per_m_k": {"100 K": 0.128, "150 K": 0.134, "200 K": 0.136, "250 K": 0.137, "300 K": 0.138, "400 K": 0.138, "500 K": 0.139, "600 K": 0.139}, "notes_on_the_results": {"cautions": ["In this cell, some interpolated modes away from Γ are imaginary, and are left out."]}}, "run_times": ["r²SCAN+rVV10 relaxation, perturbation theory with a field and Allen–Feldman sums in our DFT code (100 atoms): 939 s on 16 vCPUs (AMD EPYC)."]}